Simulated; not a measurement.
{"formula": "Ba6Ge2Br3Cl", "space_group": "C2/m", "property": "orbital make-up of the electronic states", "method": {"name": "r²SCAN+rVV10, with Löwdin's projections of the states", "program": "our DFT code", "known_error": "In our tests on 61 crystals, our DFT code and VASP agreed within 0.05 eV on a centre and 1 point on a share nine times in ten, but another choice of orbitals often changes a share by 10 to 60% of itself, and typically moves a centre by 0.1 eV, or by 0.3 for an early metal's d and 0.7 for a metal's p."}, "notes": ["Our DFT code projects the states on free atoms' orbitals, made orthogonal by Löwdin's method, and our own script averages over energy, so counts and shares are approximate.", "A shell's centre is the mean energy of the middle 80% of its filled states, over all its element's atoms, and its marks are the means around their 10% and 90% points. Its count includes its share of the bonds, so a formally empty shell has one too.", "Energies are from the Fermi level, and states are counted down to −17 eV. A shell may have gaps between its marks, so its centre is a mean and needn't be a level. Weight in a distant band can pull a mark far out, and the centre too.", "Densities of states are of both spins, and are converged to about 5%, except beside narrow peaks and in dips. Those at the Fermi level are averaged over about 0.1 eV, so beside a steep edge they take in its tail.", "The rest of the states lies in shells that aren't named, such as most elements' outer s, or in no orbital, as between the atoms. Most metals' empty p shells aren't projected on, so their neighbours' counts and shares take in part of that weight.", "The empty d shell of Ba is projected on for the shares, and not for the counts.", "The d shell of Ba is wide enough to take in part of the neighbours' states, so its weight at the Fermi level can be too high.", "These states are calculated without spin–orbit coupling, which would split Ba 5p and Br 4p."], "caution": "The crystal's structure or ground state is in some doubt; see the notes after the results.", "structure": {"cell": {"a": 20.831, "b": 4.789, "c": 9.431, "beta": 103.88}, "sites": [["Ba", "4i", 0.1686, 0, 0.596], ["Ba", "4i", 0.1735, 0, 0.0614], ["Ba", "4i", 0.4908, 0, 0.2556], ["Ge", "4i", 0.3403, 0, 0.1862], ["Br", "2a", 0, 0, 0], ["Br", "4i", 0.3396, 0, 0.6763], ["Cl", "2c", 0, 0, 0.5]], "relaxed_in": "r²SCAN+rVV10", "starting_structure": "a calculated one from the Alexandria database"}, "values": {"filled_shells": {"Ba 5p": {"electrons_per_atom": 5.9, "centre_eV": -14.17, "lower_mark_eV": -14.8, "upper_mark_eV": -13.7}, "Ge 4s": {"electrons_per_atom": 1.7, "centre_eV": -6.8, "lower_mark_eV": -7.6, "upper_mark_eV": -6.4}, "Ge 4p": {"electrons_per_atom": 4.5, "centre_eV": -0.56, "lower_mark_eV": -2.0, "upper_mark_eV": -0.2}, "Br 4p": {"electrons_per_atom": 5.8, "centre_eV": -5.45, "lower_mark_eV": -5.9, "upper_mark_eV": -5.2}, "Cl 3p": {"electrons_per_atom": 5.8, "centre_eV": -6.24, "lower_mark_eV": -6.4, "upper_mark_eV": -5.9}}, "states_at_the_fermi_level_per_eV_per_atom": 0.15, "mean_states_per_eV_per_atom_in_ranges_from_the_fermi_level": {"−1.5 to 0 eV": 0.67, "−0.3 to 0 eV": 0.6, "0 to 0.3 eV": 0.099, "0 to 1.5 eV": 0.42}, "shares_at_the_fermi_level_percent": {"Ba 5d": 52, "Ge 4p": 44, "Br 4p": 1, "the rest": 3}, "states_at_the_fermi_level_per_eV_per_atom_of_its_element": {"Ba 5d": 0.16, "Ge 4s": 0.0, "Ge 4p": 0.4, "Br 4p": 0.006, "Cl 3p": 0.001}}, "ground_state": {"method": "r²SCAN+rVV10", "program": "our DFT code", "energy_above_hull_meV_per_atom": 49, "magnetic_order": "none"}, "notes_on_the_results": {"notes": ["Within 1.5 eV of the Fermi level the density of states, per eV and atom and averaged over about 0.1 eV, is highest (1.62) at −0.50 eV. It stays above half of that from −0.62 to −0.23 eV. Unaveraged, it is under 0.002, as in a gap or a very light band, from about −5.17 to −1.27 eV.", "The remaining notes are on the crystal's structure and ground state.", "The ground state's bands, in r²SCAN+rVV10, touch or overlap only slightly, and that functional can close a real gap."]}, "run_times": {"this_property": ["Our DFT code, r²SCAN+rVV10 single point with density of states, 2 runs (12 atoms, 256 k-points, 1,372-point k-mesh for the density of states): 2.0 to 2.5 min each on 16 vCPUs (Intel Xeon).", "Of these, the runs added for the analysis of the shells (methods run: r²SCAN+rVV10) used 32 vCPU-minutes.", "Of these, the runs added for the analysis of the Fermi level (methods run: r²SCAN+rVV10) used 41 vCPU-minutes.", "A calculation may also rest on runs that weren't added for it."]}}